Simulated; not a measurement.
{"formula": "Ba3SrSb2O9", "space_group": "P-1", "property": "relaxed structure and formation energy", "method": {"name": "r²SCAN", "program": "dft", "known_error": "On oxides and halides in our tests, it missed measured formation enthalpies by 0.07 eV per atom and volumes by 1% on average. Its competing phases and elements may have used any of our builds. Put on one zero, their energies agreed within 0.13 meV per atom in nine of ten, but about one magnetic run in fifty ended in another state."}, "notes": ["The values with spin–orbit coupling rest on a further run, with no atom moved. All the others leave it out.", "The hull is built from a list of measured and predicted phases of these elements, in the same method. Most of those were relaxed by a learned potential and then loosely by DFT, which in a few left the potential's cell as it was.", "A label such as Ba1 counts that element's sites, in the structure's order.", "The formation energy is relative to bcc Ba, fcc Sr (ferromagnetic in r²SCAN, unlike the real metal; the moments lower that metal by about 8 meV per Sr atom), rhombohedral Sb and O₂ molecules.", "Our list of phases has no other structure of this formula, so none was compared.", "The gap in r²SCAN is typically 20 to 30% too narrow, by our tests."], "values": {"formation_energy_eV_per_atom": -2.54, "energy_above_hull_meV_per_atom": 0, "cohesive_energy_eV_per_atom": 5.11, "band_gap_eV": 4.14, "gap_is_direct": false, "least_direct_gap_eV": 4.23, "density_g_per_cm3": 5.99, "volume_Å3_per_atom": 16.4, "magnetic_order": "none", "formation_energy_with_spin_orbit_eV_per_atom": -2.535, "band_gap_with_spin_orbit_eV": 4.14, "least_direct_gap_with_spin_orbit_eV": 4.24, "dimensions_of_bonding": 3, "is_polar": false, "nearest_neighbours_Å": {"Sb–O": 1.93, "Sr–O": 2.37, "Ba–O": 2.65}, "neighbours": {"Ba1": "11 O at 2.70 to 3.40 Å [1 more O at 3.62 Å]", "Ba2": "10 O at 2.65 to 3.38 Å [2 more O at 3.50 to 3.60 Å]", "Ba3": "12 O at 2.67 to 3.61 Å [distorted BaO₁₂ cuboctahedron]", "Sr1 and Sr2": "6 O at 2.37 to 2.44 Å [SrO₆ octahedron, angles 87 to 93°]", "Sb1 and Sb2": "6 O at 1.93 to 2.13 Å [SbO₆ octahedron, uneven bonds, angles 77 to 98°]", "O1": "2 Sb at 2.05 and 2.11 Å (87° apart) and 4 Ba (2 at 2.83 to 2.85 and 2 at 3.31 to 3.43 Å)", "O2": "1 Sb at 1.94 Å, 1 Sr at 2.43 Å and 2 Ba at 2.67 and 2.81 Å", "O3": "1 Sb at 1.93 Å, 1 Sr at 2.37 Å and 4 Ba at 2.82 to 3.50 Å", "O4": "1 Sb at 1.93 Å, 1 Sr at 2.40 Å and 4 Ba (2 at 2.86 to 2.92 and 2 at 3.29 to 3.40 Å)", "O5": "1 Sb at 1.93 Å, 1 Sr at 2.42 Å and 3 Ba (1 at 2.65, 1 at 3.16 and 1 at 3.27 Å)", "O6 and O7": "1 Sb at 1.93 Å, 1 Sr at 2.41 to 2.44 Å and 3 Ba (2 at 2.70 to 2.90 and 1 at 3.38 to 3.42 Å)", "O8 and O9": "2 Sb at 2.08 to 2.13 Å (86 to 87° apart) and 4 Ba at 2.80 to 3.38 Å"}, "shortest_distances_of_other_pairs_Å": {"Sb–Sb": 2.87, "Ba–Sb": 3.6, "Ba–Sr": 3.74, "Ba–Ba": 3.99}, "lowest_mixture_of_other_formulas": [{"formula": "Ba4Sb2O9", "space_group": "P6_3/m", "share_of_atoms": 0.75, "formation_energy_eV_per_atom": -2.485, "structure_is_by_analogy": true}, {"formula": "Sr6Sb2O11", "space_group": "P1", "share_of_atoms": 0.158, "formation_energy_eV_per_atom": -2.655, "structure_is_by_analogy": true}, {"formula": "Sr2Sb2O7", "space_group": "Imma", "share_of_atoms": 0.092, "formation_energy_eV_per_atom": -2.335, "structure_is_from": "the Materials Project"}], "energy_above_that_mixture_meV_per_atom": -42}, "measured": ["Measured at 298 K: a = 6.085 Å, b = 6.086 Å, c = 15.193 Å, α = 90.82°, β = 91.51° and γ = 119.74° (Rowda et al., Acta Crystallographica B, 2008; COD 2104083). The relaxed volume is 0.8% larger. In the measured cell, the relaxed fractional coordinates put the farthest atom 0.34 Å from its measured place. One Ba atom's nearest neighbours in the measured crystal include O at 2.85 Å, and in the relaxed one those two lie 3.23 Å apart, while another O has come from 3.26 to 2.90 Å.", "Measured: volume 16.27 Å³/atom (298 K, diffraction)."], "structure": {"cell": {"a": 6.114, "b": 6.118, "c": 15.173, "alpha": 90.17, "beta": 91.99, "gamma": 119.79}, "sites": [["Ba", "2i", 0.0115, 1.005, 0.2498], ["Ba", "2i", 0.3087, 0.6465, 0.9067], ["Ba", "2i", 0.3567, 0.6781, 0.5976], ["Sr", "1a", 0, 0, 0], ["Sr", "1b", 0, 0, 0.5], ["Sb", "2i", 0.3087, 0.6493, 0.344], ["Sb", "2i", 0.3591, 0.6874, 0.1562], ["O", "2i", 0.0542, 0.5641, 0.2346], ["O", "2i", 0.0815, 0.327, 0.3939], ["O", "2i", 0.1761, 0.8421, 0.3981], ["O", "2i", 0.1774, 0.3999, 0.0767], ["O", "2i", 0.2756, 0.908, 0.0906], ["O", "2i", 0.3131, 0.1996, 0.891], ["O", "2i", 0.4151, 0.2602, 0.5713], ["O", "2i", 0.4378, 0.486, 0.2544], ["O", "2i", 0.5151, 0.9468, 0.2612]], "relaxed_in": "r²SCAN", "before_relaxation": {"source": "a measured one from the Crystallography Open Database", "space_group": "P-1", "cell": {"a": 6.085, "b": 6.086, "c": 15.193, "alpha": 90.82, "beta": 91.51, "gamma": 119.74}, "sites": [["Ba", "2i", 0.0149, 0.9966, 0.2502], ["Ba", "2i", 0.3194, 0.6562, 0.9038], ["Ba", "2i", 0.3469, 0.6798, 0.5992], ["Sr", "1a", 0, 0, 0], ["Sr", "1b", 0, 0, 0.5], ["Sb", "2i", 0.3089, 0.6474, 0.3438], ["Sb", "2i", 0.3616, 0.691, 0.1578], ["O", "2i", 0.0474, 0.5312, 0.2325], ["O", "2i", 0.1074, 0.3061, 0.3898], ["O", "2i", 0.1226, 0.7841, 0.3982], ["O", "2i", 0.2177, 0.415, 0.073], ["O", "2i", 0.2488, 0.8931, 0.0942], ["O", "2i", 0.3062, 0.1462, 0.8884], ["O", "2i", 0.4256, 0.238, 0.5692], ["O", "2i", 0.4687, 0.5134, 0.2518], ["O", "2i", 0.4824, 0.9523, 0.2644]]}}, "notes_on_the_results": {"notes": ["DFT reaches this structure both by itself and after a learned potential has taken the relaxation's first steps. No distortion of lower symmetry was looked for, except any that an order of spins or orbitals brings, so the crystal may be unstable against one.", "Through its 11 O, Ba1 shares faces with 6 Ba, 1 Sr and 5 Sb, edges with 1 Sr and 1 Sb, and corners with 10 Ba. Through its 10 O, Ba2 shares faces with 4 Ba, 1 Sr and 2 Sb, edges with 3 Ba, 2 Sr and 2 Sb, and corners with 6 Ba and 3 Sb. Through its 12 O, Ba3 shares faces with 7 Ba, 3 Sr and 4 Sb, and corners with 8 Ba and 3 Sb. Through its 6 O, Sr1 shares faces with 4 Ba, edges with 4 Ba, and corners with 6 Sb. Through its 6 O, Sr2 shares faces with 6 Ba, edges with 2 Ba, and corners with 6 Sb. Through its 6 O, Sb1 shares faces with 6 Ba and 1 Sb, an edge with 1 Ba, and corners with 3 Ba and 3 Sr. Through its 6 O, Sb2 shares faces with 5 Ba and 1 Sb, edges with 2 Ba, and corners with 3 Ba and 3 Sr.", "No moments survive from a start with parallel spins.", "The band gap is indirect, from the zone-boundary point k = (0.5, 0, −0.5) to Γ. The least direct gap lies at Γ. Here k is in the reciprocal axes of the conventional cell."]}, "run_times": {"relaxation_and_ground_state": ["The learned potential PET-MAD, first guess at the structure, which DFT may not use (30 atoms): 20 s on 4 vCPUs (AMD EPYC).", "r²SCAN single point, 3 runs (30 atoms): from 35 s (16 k-points) to 75 s (24 k-points, spin-polarised) on 4 vCPUs (Intel Xeon), summing to 2.5 min.", "r²SCAN single point (30 atoms, 96 k-points): 23 s on 16 vCPUs (AMD EPYC).", "r²SCAN relaxation, 2 runs (30 atoms): 48 s (16 k-points, 6 steps) and 88 s (24 k-points, 10 steps) on 4 vCPUs (AMD EPYC).", "r²SCAN single point with band energies, 2 runs (30 atoms, 24 k-points): 14 s (bands at 29 k-points) and 34 s (bands at 102 k-points) on 16 vCPUs (AMD EPYC).", "r²SCAN+SOC single point with band energies (30 atoms, 16 k-points, bands at 11 k-points): 24 s on 16 vCPUs (AMD EPYC).", "Together these used 46 vCPU-minutes."]}}